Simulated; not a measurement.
{"formula": "CaPtSb", "space_group": "Pnma", "property": "surface energy and work function", "of": {"face": "(0 0 1)", "termination": "Ca, with PtSb at 0.87 Å beneath it as cut"}, "method": {"name": "r²SCAN on a slab", "program": "dft", "known_error": "In our r²SCAN tests, work functions were 0.2 eV too low on average and up to 0.7 (37 faces of 16 crystals), and five elements' mean surface energies within 21% of measurement; compounds' are untested."}, "notes": ["The surface stress is rough: in our test on one face of a metal, it went from 0.8 to 1.9 N/m with the mesh and the thickness.", "The cut breaks 17.7 Ca–Pt (3.19 to 3.40 Å), 17.7 Ca–Sb (3.18 to 3.37 Å), 5.9 Ca–Ca (3.77 Å) and 5.9 Pt–Sb (2.70 Å) bonds per nm², for the two new faces together.", "The slab is bare and stoichiometric. A learned potential (PET-OMat) chose its cut and starting positions, from which r²SCAN relaxed it. A reconstruction may have been missed, and no other thickness was tried.", "The values leave out spin–orbit coupling."], "caution": "The crystal's structure or ground state is in some doubt; see the notes after the results.", "structure": {"cell": {"a": 7.367, "b": 4.6, "c": 7.903}, "sites": [["Ca", "4c", 0.0075, 0.25, 0.1982], ["Pt", "4c", 0.3037, 0.25, 0.9153], ["Sb", "4c", 0.1872, 0.25, 0.5908]], "relaxed_in": "r²SCAN", "starting_structure": "a calculated one from the Materials Project", "slab": {"atoms": 24, "thickness_A": 15.8, "surface_cell": {"a": 4.6, "b": 7.37, "gamma": 90.0}}}, "values": {"surface_energy_J_per_m2": 1.07, "work_function_eV": 2.91, "tensile_surface_stress_averaged_over_directions_N_per_m": 0.7, "outer_atoms_move_out_from_slab_middle_A": {"Ca": -0.25}}, "ground_state": {"method": "r²SCAN", "program": "dft", "energy_above_hull_meV_per_atom": 0, "magnetic_order": "none"}, "notes_on_the_results": {"notes": ["Another cut of this face gives 1.03 J/m².", "The remaining notes are on the crystal's structure and ground state.", "Learned potentials relaxed some other structures of this formula and put them higher, and DFT didn't calculate them, so one may still be lower."]}, "run_times": {"this_property": ["The learned potential PET-OMat, first guess at the structure, which DFT may not use (12 atoms): 13 s on 4 vCPUs (AMD EPYC).", "The learned potential PET-OMat, screening and relaxations of candidate slabs, 3 runs (at most 112 atoms): from 37 s (1 face) to 2.9 min (14 faces) on 16 vCPUs, summing to 4.3 min.", "r²SCAN relaxation in a fixed cell, 4 runs (24 atoms, cell with vacuum): from 34 s (40 k-points, 4 steps) to 50 s (40 k-points, 5 steps) on 16 vCPUs (AMD EPYC), summing to 2.7 min.", "r²SCAN single point, 7 runs: from 21 s (12 atoms, 756 k-points) to 52 s (24 atoms, 96 k-points, cell with vacuum) on 16 vCPUs (AMD EPYC), summing to 3.8 min.", "Together these used 2.9 vCPU-hours.", "These runs were for 4 cuts of its faces together."]}}